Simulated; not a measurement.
{"material": "amorphous SiO₂/largely crystalline HfO₂ with an oxide layer of Li, at 10.9×10¹⁴ cations/cm²", "family": "thinner and thicker dipole layers between amorphous silica and largely crystalline hafnia", "design": {"dopant": "Li", "codopant": null, "share": 50, "cations": 12}, "added_cations_1e14_per_cm2": {"Li": 10.88}, "method": "Learned potentials made this structure. NEP89 quenched the two films, and PET-MAD relaxed them, and then, with every mass set to 25 u, melted the middle of the stack at 5000 K, held it at 3200 K for 4.5 ps, cooled it to 1400 K in 9 ps and then to 100 K, and relaxed it. r²SCAN at 500 eV (PAW, Γ point, dipole correction) then relaxed it for up to 12 steps, towards 0.12 eV/Å. Atoms tagged 0 stayed where the potentials put them, and those tagged 2 moved as one body. The undoped stacks' and crystalline oxides' values were calculated beforehand in the DFT code, with the same PAW files. A threshold shift is the vacuum step of a blank, which is the same stack with a layer of HfO₂, less this stack's. The blank's layer has as many cations as this one. What HSE06 adds to the blank is taken from a blank with eight. No cell was tested for whether bonds still join the silica to the hafnia.", "check_against_measurements": "At this dose the method failed its check. With La, Al and Y, mean shifts from the blank were 0.37 V off, where predicting no shift gives 0.29, though the three came out in the measured order. From the stack with no layer, which wasn't the check's zero, they were 0.20 V off. The measured values were interpolated or scaled from other doses, and the other elements and quantities are unchecked at this one. No measured shift was compared for Li.", "limits": "There is no silicon channel, gate metal or fixed charge, and the layer was put at the interface by hand. The potentials have no explicit long-range electrostatics. PET-MAD's energies favour large dipoles more than r²SCAN's do, so it probably exaggerates differences between layers. The slab's free faces can set its gap. The melt's height is fixed by an assumed volume for each oxide, which the added thickness mostly repeats.", "note": "This is one small glass. Its step scatters from glass to glass by 0.6 to 1.2 V, depending on the layer, so only the mean of many is a prediction. A state's shares are as the DFT code divides it among the atoms, and another division would give other shares.", "zero_of_the_shifts": "The blank only adds HfO₂ to HfO₂, which should shift nothing, yet its vacuum step lies 0.41 ± 0.05 V from that of the stack with no layer, for an unknown cause. So the zero of these shifts is unsure by about that much, and those from the blank were mostly more negative than the measured ones.", "threshold_shift_of_all_cells_V": {"mean": -1.073, "standard_error": 0.085, "cells": 125, "mean_from_the_stack_with_no_layer": -0.671}, "r2SCAN": {"vacuum_step_hafnia_less_silica_eV": -1.089, "slab_gap_eV": 4.318, "highest_filled_state_shares": {"Si": 0.0, "O": 0.95, "Hf": 0.04, "Li": 0.0}, "lowest_empty_state_shares": {"Si": 0.0, "O": 0.44, "Hf": 0.46, "Li": 0.1}, "threshold_shift_V": -0.733, "largest_force_left_eV_per_angstrom": 0.074, "dopants": {"Li": {"effective_coordination_number": 3.05, "oxygen_bond_angstrom": 1.947, "share_of_its_oxygens_on_Si": 0.55, "share_of_its_oxygens_on_Hf": 0.68}}, "Si_O_Si_bridges": 39, "oxygens_on_one_Si": 18, "O_O_bonds": 0}, "structure_from_the_learned_potentials": {"cell_angstrom": [10.5, 10.5, 28.0], "elements": "Si Si Si O O O O O Si O O O O O O O O O Si O Si O O O Si O O O O O Si O Si O O Si Si O Si Si Si O O O Si O O O Si O O Si O Si Si O O O O O O O O Si O O O Si Si O Si Si Hf O O Hf Hf O Hf O O O O O O Hf O Hf O Hf Hf O O Hf Hf O O O O Hf O O Hf O O O O Hf Hf Hf O Hf O O O O O Hf O O O O O Hf O Hf Hf O Hf O O O Hf O Hf O O O O O Hf O O O Li O O Li O Li Li O O Li Li Li O Li Li Li Li Li", "tags": "101000110010010110110100101010110101100011110110011011010001100101011000122122212221121222221212122211121121112211112121112121221111222221211121111111111111111111", "positions_angstrom": [[4.757, 8.76, 11.081], [5.356, 6.507, 5.862], [5.63, 1.425, 9.146], [4.18, 5.397, 5.701], [1.628, 4.806, 5.63], [1.114, 8.47, 7.796], [7.681, 3.731, 12.51], [6.002, 5.878, 12.109], [8.049, 5.33, 6.074], [6.78, 2.412, 8.527], [3.614, 1.802, 14.415], [6.089, 2.103, 6.01], [2.906, 4.525, 7.925], [0.816, 3.887, 12.067], [0.042, 10.028, 5.998], [7.274, 1.205, 11.937], [5.893, 9.455, 11.966], [6.75, 5.894, 5.269], [3.11, 5.538, 9.142], [4.7, 1.84, 10.433], [1.043, 8.726, 6.204], [5.464, 8.069, 9.784], [2.514, 9.02, 5.645], [9.442, 9.755, 8.33], [0.713, 0.969, 9.506], [4.476, 9.098, 7.548], [3.96, 7.496, 11.782], [7.927, 3.803, 6.582], [2.761, 9.734, 13.772], [8.487, 1.21, 6.779], [1.765, 5.078, 11.778], [1.002, 0.953, 14.053], [0.017, 8.71, 8.954], [1.209, 6.536, 12.264], [3.513, 2.834, 5.988], [2.623, 0.869, 13.643], [7.104, 10.293, 11.168], [0.571, 7.324, 5.544], [4.574, 1.642, 6.362], [4.758, 7.742, 8.382], [7.693, 2.226, 13.129], [10.305, 1.643, 10.608], [6.451, 0.135, 9.677], [2.62, 1.325, 12.075], [0.358, 5.767, 5.983], [2.287, 1.335, 9.544], [0.716, 9.77, 10.008], [5.62, 6.753, 7.445], [9.351, 6.058, 8.508], [1.88, 5.337, 10.151], [8.968, 4.965, 9.603], [4.083, 9.208, 5.968], [4.451, 5.348, 10.075], [10.349, 6.981, 13.072], [9.804, 0.37, 7.202], [9.748, 7.392, 9.424], [4.896, 7.964, 5.243], [0.142, 5.61, 7.603], [4.504, 1.344, 7.966], [8.386, 9.396, 11.104], [3.339, 5.024, 12.398], [0.369, 1.413, 7.906], [4.37, 0.25, 5.544], [4.5, 5.901, 11.62], [9.456, 5.36, 5.247], [7.325, 7.312, 14.621], [3.315, 7.041, 8.549], [3.338, 0.978, 10.693], [8.238, 8.078, 15.669], [8.207, 6.273, 7.394], [3.06, 4.377, 6.302], [7.349, 2.369, 6.991], [7.33, 5.52, 13.615], [9.933, 5.236, 22.701], [6.436, 8.043, 22.756], [8.634, 7.704, 18.6], [1.186, 9.194, 22.325], [9.935, 10.486, 22.702], [8.183, 3.943, 22.33], [2.756, 1.053, 19.085], [1.185, 7.724, 20.935], [1.183, 5.199, 20.743], [2.933, 5.236, 22.696], [1.823, 8.166, 15.677], [0.49, 3.502, 15.531], [2.935, 1.36, 21.226], [10.471, 6.397, 14.571], [8.186, 9.193, 22.329], [6.431, 2.793, 22.757], [6.434, 1.357, 21.232], [1.184, 3.944, 22.324], [8.182, 2.472, 20.943], [4.284, 7.566, 16.664], [2.935, 6.61, 21.226], [6.733, 3.488, 15.984], [4.693, 10.449, 20.744], [4.854, 10.296, 17.949], [2.935, 8.046, 22.752], [4.69, 5.2, 20.745], [4.685, 3.944, 22.327], [9.65, 9.357, 18.564], [2.878, 6.25, 19.078], [0.827, 0.05, 18.537], [8.185, 7.723, 20.94], [8.466, 2.222, 16.781], [5.79, 4.688, 14.705], [8.184, 5.196, 20.746], [2.428, 7.387, 17.403], [10.103, 5.189, 16.089], [0.73, 9.483, 14.785], [4.687, 7.724, 20.938], [9.932, 1.358, 21.229], [7.322, 8.889, 16.801], [6.564, 1.733, 19.126], [8.94, 6.975, 16.714], [6.56, 7.39, 19.017], [8.184, 10.447, 20.747], [8.411, 3.077, 18.654], [6.434, 5.234, 22.704], [10.113, 4.081, 18.155], [9.187, 1.828, 13.656], [2.088, 8.979, 18.444], [1.183, 10.449, 20.742], [10.033, 1.876, 15.483], [9.938, 8.045, 22.753], [5.624, 8.548, 17.69], [4.688, 9.194, 22.327], [1.182, 2.473, 20.935], [1.572, 4.595, 18.764], [9.851, 1.451, 19.13], [3.249, 3.57, 18.558], [1.394, 5.68, 17.054], [6.436, 6.607, 21.23], [4.685, 2.474, 20.937], [9.934, 6.608, 21.228], [6.435, 10.484, 22.705], [2.936, 10.486, 22.695], [5.165, 2.395, 16.673], [2.932, 2.796, 22.75], [7.066, 4.248, 17.85], [4.607, 1.845, 18.431], [6.729, 2.064, 14.425], [9.935, 2.795, 22.754], [10.015, 6.564, 19.194], [3.526, 8.353, 14.831], [0.564, 0.396, 16.531], [9.297, 9.174, 15.187], [8.343, 0.221, 18.871], [0.214, 8.606, 12.999], [2.065, 8.405, 12.144], [4.45, 5.025, 18.905], [3.624, 9.851, 10.691], [8.935, 6.505, 12.473], [4.175, 3.624, 14.076], [5.173, 1.277, 15.124], [10.234, 3.684, 10.426], [8.382, 4.556, 15.174], [3.541, 9.854, 19.266], [8.412, 7.563, 11.007], [7.62, 4.286, 10.648], [9.959, 10.159, 11.569], [0.285, 2.198, 12.424]]}, "structure_after_r2SCAN": {"cell_angstrom": [10.5, 10.5, 28.0], "elements": "Si Si Si O O O O O Si O O O O O O O O O Si O Si O O O Si O O O O O Si O Si O O Si Si O Si Si Si O O O Si O O O Si O O Si O Si Si O O O O O O O O Si O O O Si Si O Si Si Hf O O Hf Hf O Hf O O O O O O Hf O Hf O Hf Hf O O Hf Hf O O O O Hf O O Hf O O O O Hf Hf Hf O Hf O O O O O Hf O O O O O Hf O Hf Hf O Hf O O O Hf O Hf O O O O O Hf O O O Li O O Li O Li Li O O Li Li Li O Li Li Li Li Li", "tags": "101000110010010110110100101010110101100011110110011011010001100101011000122122212221121222221212122211121121112211112121112121221111222221211121111111111111111111", "positions_angstrom": [[4.792, 8.823, 11.075], [5.356, 6.507, 5.862], [5.621, 1.459, 9.157], [4.18, 5.397, 5.701], [1.628, 4.806, 5.63], [1.114, 8.47, 7.796], [7.69, 3.861, 12.573], [6.028, 5.961, 12.109], [8.049, 5.33, 6.074], [6.78, 2.412, 8.527], [3.668, 2.05, 14.382], [6.089, 2.103, 6.01], [2.906, 4.525, 7.925], [0.808, 3.988, 12.104], [0.042, 10.028, 5.998], [7.241, 1.295, 12.06], [5.923, 9.485, 11.994], [6.75, 5.894, 5.269], [3.122, 5.541, 9.149], [4.687, 1.928, 10.418], [1.043, 8.726, 6.204], [5.472, 8.114, 9.771], [2.514, 9.02, 5.645], [9.442, 9.755, 8.33], [0.718, 0.986, 9.508], [4.476, 9.098, 7.548], [3.98, 7.567, 11.769], [7.927, 3.803, 6.582], [2.824, 9.945, 13.863], [8.487, 1.21, 6.779], [1.77, 5.167, 11.797], [1.06, 1.176, 14.105], [0.017, 8.71, 8.954], [1.235, 6.643, 12.261], [3.513, 2.834, 5.988], [2.67, 1.069, 13.67], [7.115, 10.394, 11.252], [0.571, 7.324, 5.544], [4.574, 1.642, 6.362], [4.758, 7.742, 8.382], [7.701, 2.363, 13.206], [10.335, 1.673, 10.628], [6.446, 0.204, 9.759], [2.632, 1.423, 12.077], [0.358, 5.767, 5.983], [2.29, 1.351, 9.54], [0.715, 9.786, 9.997], [5.62, 6.753, 7.445], [9.351, 6.058, 8.508], [1.893, 5.37, 10.163], [8.962, 4.98, 9.613], [4.083, 9.208, 5.968], [4.468, 5.385, 10.086], [10.42, 7.132, 13.12], [9.804, 0.37, 7.202], [9.737, 7.401, 9.421], [4.896, 7.964, 5.243], [0.142, 5.61, 7.603], [4.504, 1.344, 7.966], [8.418, 9.524, 11.167], [3.351, 5.113, 12.411], [0.369, 1.413, 7.906], [4.37, 0.25, 5.544], [4.519, 5.975, 11.622], [9.456, 5.36, 5.247], [7.381, 7.489, 14.662], [3.315, 7.041, 8.549], [3.344, 1.046, 10.7], [8.272, 8.282, 15.71], [8.207, 6.273, 7.394], [3.06, 4.377, 6.302], [7.349, 2.369, 6.991], [7.37, 5.691, 13.659], [9.991, 5.557, 22.795], [6.494, 8.364, 22.85], [8.697, 7.98, 18.663], [1.244, 9.515, 22.419], [9.993, 10.807, 22.796], [8.241, 4.265, 22.424], [2.806, 1.344, 19.153], [1.243, 8.045, 21.029], [1.241, 5.521, 20.837], [2.991, 5.558, 22.791], [1.83, 8.42, 15.766], [0.522, 3.708, 15.652], [2.993, 1.682, 21.321], [10.569, 6.568, 14.621], [8.244, 9.514, 22.424], [6.489, 3.115, 22.851], [6.492, 1.678, 21.326], [1.242, 4.265, 22.419], [8.24, 2.794, 21.037], [4.31, 7.852, 16.764], [2.993, 6.931, 21.321], [6.786, 3.719, 16.059], [4.751, 10.771, 20.838], [4.938, 10.573, 18.054], [2.993, 8.368, 22.846], [4.748, 5.522, 20.839], [4.743, 4.265, 22.421], [9.693, 9.644, 18.647], [2.922, 6.555, 19.17], [0.878, 0.349, 18.608], [8.243, 8.044, 21.035], [8.516, 2.489, 16.867], [5.84, 4.899, 14.758], [8.242, 5.518, 20.841], [2.453, 7.675, 17.494], [10.156, 5.417, 16.167], [0.762, 9.71, 14.828], [4.745, 8.046, 21.033], [9.99, 1.679, 21.324], [7.341, 9.105, 16.817], [6.618, 2.047, 19.217], [8.996, 7.211, 16.777], [6.624, 7.697, 19.104], [8.242, 10.769, 20.841], [8.454, 3.366, 18.738], [6.492, 5.555, 22.798], [10.154, 4.378, 18.25], [9.206, 1.987, 13.719], [2.122, 9.276, 18.526], [1.241, 10.77, 20.837], [10.054, 2.097, 15.547], [9.996, 8.367, 22.847], [5.672, 8.816, 17.765], [4.746, 9.515, 22.422], [1.24, 2.794, 21.03], [1.61, 4.904, 18.863], [9.913, 1.751, 19.217], [3.283, 3.874, 18.67], [1.432, 5.957, 17.137], [6.494, 6.929, 21.325], [4.743, 2.796, 21.031], [9.992, 6.93, 21.322], [6.493, 10.805, 22.8], [2.994, 10.808, 22.789], [5.184, 2.668, 16.746], [2.99, 3.117, 22.845], [7.127, 4.535, 17.899], [4.658, 2.13, 18.513], [6.771, 2.256, 14.532], [9.993, 3.117, 22.848], [10.095, 6.878, 19.275], [3.566, 8.613, 14.978], [0.582, 0.633, 16.596], [9.335, 9.369, 15.21], [8.403, 0.516, 18.968], [0.304, 8.753, 13.048], [2.142, 8.518, 12.22], [4.472, 5.335, 19.012], [3.66, 9.927, 10.72], [8.993, 6.667, 12.53], [4.196, 3.87, 14.121], [5.175, 1.547, 15.21], [10.204, 3.722, 10.473], [8.436, 4.78, 15.216], [3.593, 10.15, 19.345], [8.461, 7.703, 11.048], [7.58, 4.492, 10.75], [10.016, 10.238, 11.588], [0.29, 2.286, 12.463]]}, "run_times": ["melt and quench of 2 cells with the learned potential PET-MAD, 64 runs (162 atoms): 2,382 to 5,534 s each on 4 vCPUs (AMD EPYC, Intel Xeon).", "r²SCAN relaxation, 125 runs (162 atoms): 84 to 815 s each on 16 vCPUs (AMD EPYC, Intel Xeon).", "HSE06 single point, 4 runs (162 atoms): 413 to 590 s each on 16 vCPUs (AMD EPYC)."]}